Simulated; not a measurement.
{"material": "Pm-3m Ni₃Ge(111) on P6₃/mmc Ti(0001)", "family": "joints between two conductors", "design": {"substrate": "Ti", "film": "Ni3Ge", "fit": 1}, "method": "One abrupt interface between two stoichiometric slabs in vacuum, at 0 K, with the film strained to the substrate. Indices are on the axes of each space group's standard setting. Each crystal was relaxed beforehand in r²SCAN+rVV10 in VASP. The learned potential PET-MAD ranked its faces and endings, and with D3 chose the arrangement, and but for magnetic metals and some other magnets set the film's thinning and inner displacements and each slab's far face, which DFT holds as they are. r²SCAN+rVV10 in our DFT code (PAW, 480 eV, dipole correction) relaxed up to 6 Å on each side of the interface, and the same atoms of each slab alone, for up to three pairs of endings. The values are those of the pair with the highest work of separation less the cost of its two cuts, which is the potential's less what the bare slabs gain in DFT.", "check_against_measurements": {"summary": "The works were compared with published values for 30 pairs. The 6 pairs of solid elements, whose values rest on estimated surface energies, were 0.27 J/m² off (root mean square), but the 24 of a metal on a carbide, nitride or boride, mostly measured as liquid drops and then raised by 28% (the median by which the solid metals' calculated surface energies exceed their liquids' measured surface tensions), were 1.3 J/m² too high on average, and their differences hardly beat predicting none (1.15 against 1.26 J/m²). The work functions of 41 faces, nearly all of elements, were 0.31 eV off, and 0.11 eV too low on average. Works between other compounds, and the distance, are unchecked. About a fifth of the library was added after this comparison: most of its magnets, ordered alloys and semimetals, every crystal of over 24 atoms, and those with Pr, Nd or a noble gas.", "properties": {"work of separation": {"bar": "missed, with an error in a change of 1.18 J/m², against a bar of 0.45 and 1.44 for predicting no change", "least_change_taken_as_resolved": "1.45 J/m²"}, "contact potential": {"bar": "missed, with an error in a change of 0.41 eV, against a bar of 0.30 and 0.82 for predicting no change", "least_change_taken_as_resolved": "0.45 eV"}}}, "warnings": ["Nothing tests how far the two crystals would react in time, or whether this interface could be grown. Other faces, endings or oxygen contents can give very different values."], "substrate": {"formula": "Ti", "space_group": "P6_3/mmc", "lattice_lengths_A": [2.93, 2.93, 4.638], "face": "(0001)", "cells_in_the_ending": 1, "outer_planes_before_relaxing": "Ti, Ti at 2.3 Å", "bare_work_function_eV": 4.69}, "film": {"formula": "Ni3Ge", "space_group": "Pm-3m", "lattice_lengths_A": [3.523, 3.523, 3.523], "face": "(111)", "cells_in_the_ending": 1, "outer_planes_before_relaxing": "Ni₃Ge, Ni₃Ge at 2.0 Å", "on_the_relaxed_bare_face": "each element's outermost atom lies at a depth of 0.0 Å for Ge and 0.1 Å for Ni", "note": "The lattice lengths are the unstrained crystal's, and the bare levels the strained film's.", "bare_work_function_eV": 4.98}, "fit": "1 cell of Ni₃Ge(111) on 3 of Ti(0001), with [1-10] along [1-100], in 22.3 Å² and 39 atoms; the film is strained by +1.9% and +1.9% in the plane and −1.2% along its normal", "values": {"work_of_separation_J_per_m2": 4.92, "shortest_distance_across_A": 2.36, "contact_potential_eV": 0.29}, "standard_errors": {}, "definitions": {"work_of_separation_J_per_m2": "The energy to part the interface into two relaxed slabs, with the film still strained.", "shortest_distance_across_A": "The shortest distance between an atom of the substrate and one of the film.", "contact_potential_eV": "The film's work function less the substrate's, on the bare faces that join."}, "search": ["the learned potential PET-MAD, with D3's dispersion, relaxed 32 placings, and has a work of separation of 5.14 J/m² for this one", "Ti ends, before relaxing and in one cell of its face, in Ti, Ti at 2.3 Å", "Ni₃Ge ends, before relaxing and in one cell of its face, in Ni₃Ge, Ni₃Ge at 2.0 Å"], "other_endings": [], "bonding": "shortest distance across 2.36 Å (Ni–Ti, the film's atom first); contacts within 1.17 times their covalent radii and 0.7 Å of both atoms' shortest: Ni–Ti 40.4 per nm² at 2.36–2.99 Å, Ge–Ti 13.5 per nm² at 2.76 Å", "structure": {"cell_A": [[0.0, 5.075, 0.0], [-4.395, -2.537, 0.0], [0.0, 0.0, 34.56]], "symbols": "Ti Ti Ti Ti Ti Ti Ti Ti Ti Ti Ti Ti Ti Ti Ti Ni Ni Ni Ge Ni Ni Ni Ge Ni Ni Ni Ge Ni Ni Ni Ge Ni Ni Ni Ge Ni Ni Ni Ge", "substrate_atoms": 15, "positions_from_the_learned_potential_A": [[-1.47, 0.85, 6.62], [-2.93, 1.69, 8.79], [-1.46, 0.85, 11.15], [-2.92, 1.68, 13.45], [-1.49, 0.85, 15.75], [-2.94, -1.69, 6.62], [-4.39, -0.85, 8.79], [-2.93, -1.69, 11.15], [-4.38, -0.86, 13.49], [-2.92, 3.33, 15.75], [-0.01, 3.38, 6.62], [-1.46, 4.23, 8.79], [-0.0, 3.38, 11.15], [-1.46, 4.22, 13.48], [-4.36, 0.85, 15.74], [-2.18, 0.39, 27.84], [-2.18, 2.94, 27.84], [-4.38, 1.66, 27.85], [-4.39, -0.88, 27.94], [-3.66, 2.94, 25.88], [-3.65, 0.38, 25.88], [-1.45, 1.67, 25.88], [-1.45, 4.2, 25.89], [-0.72, 2.93, 23.89], [-0.72, 0.39, 23.89], [-2.92, -0.88, 23.89], [-2.92, 1.66, 23.88], [-2.23, 0.37, 21.89], [-2.15, 2.91, 21.89], [-4.39, 1.71, 21.89], [-4.38, -0.88, 21.9], [-3.57, 2.99, 19.9], [-3.75, 0.44, 19.9], [-1.45, 1.56, 19.9], [-1.46, 4.2, 19.86], [-0.89, 2.82, 17.83], [-0.54, 0.3, 17.83], [-2.92, -0.67, 17.84], [-2.92, 1.67, 17.93]], "relaxed_positions_A": [[-1.47, 0.85, 6.62], [-2.93, 1.69, 8.79], [-1.46, 0.85, 11.15], [-2.93, 1.69, 13.43], [-1.49, 0.85, 15.72], [-2.94, -1.69, 6.62], [-4.39, -0.85, 8.79], [-2.93, -1.69, 11.15], [-4.39, -0.85, 13.49], [-2.92, 3.34, 15.73], [-0.01, 3.38, 6.62], [-1.46, 4.23, 8.79], [0.0, 3.38, 11.15], [-1.46, 4.22, 13.49], [-4.37, 0.86, 15.73], [-2.18, 0.39, 27.87], [-2.18, 2.95, 27.87], [-4.39, 1.67, 27.88], [-4.39, -0.87, 27.97], [-3.66, 2.94, 25.91], [-3.66, 0.39, 25.91], [-1.45, 1.67, 25.91], [-1.45, 4.21, 25.92], [-0.72, 2.94, 23.92], [-0.73, 0.4, 23.92], [-2.93, -0.87, 23.92], [-2.92, 1.67, 23.91], [-2.23, 0.37, 21.91], [-2.15, 2.91, 21.91], [-4.39, 1.72, 21.91], [-4.39, -0.87, 21.92], [-3.57, 2.99, 19.91], [-3.75, 0.45, 19.91], [-1.46, 1.56, 19.91], [-1.46, 4.2, 19.88], [-0.87, 2.84, 17.84], [-0.56, 0.33, 17.83], [-2.93, -0.68, 17.84], [-2.93, 1.68, 17.93]], "largest_force_eV_per_A": 0.026}, "run_times": ["structure search with the learned potential PET-MAD and D3 (39 atoms): 67 s on 16 vCPUs (AMD EPYC).", "r²SCAN+rVV10 relaxation of a slab in our DFT code, 3 runs (15 to 39 atoms): 18 to 82 s each on 16 vCPUs (AMD EPYC).", "r²SCAN+rVV10 single point of a slab in our DFT code, 3 runs (15 to 39 atoms): 16 to 82 s each on 16 vCPUs (AMD EPYC)."]}